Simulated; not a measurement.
{"formula": "V5Al2C3", "space_group": "R-3m", "property": "Bader charges", "method": {"name": "r²SCAN, with Bader's analysis of the density", "program": "our DFT code", "known_error": "In our tests on over 100 crystals, our DFT code's and VASP's mean charges of an element differed by 0.01 e in the median, and by about 0.3 e at most, in perchlorates, where our DFT code's match a calculation with all the electrons."}, "notes": ["Sites are numbered by element in the order of the structure's list, and are given only where an element's atoms differ by 0.05 e or more.", "A Bader charge is not an oxidation state: in a salt it's usually smaller, and in an alloy it also counts how the atoms share the space.", "Our own script averages the atoms' charges, and gives any maximum of the density on a bond between two like atoms of a non-metal or metalloid to those atoms.", "Electrons between the atoms, as in an electride, count as an atom's unless the density has a maximum there."], "values": {"mean_charges_e": {"V": 1.14, "Al": -0.26, "C": -1.72}, "charges_of_unlike_sites_e": {"V1": 1.56, "V2": 1.04, "V3": 1.01, "C1": -1.77, "C2": -1.69}, "mean_basin_volumes_Å3": {"V": 9.7, "Al": 16.6, "C": 10.4}}, "structure": {"cell": {"a": 2.899, "c": 46.42}, "sites": [["V", "3a", 0, 0, 0], ["V", "6c", 0, 0, 0.1907], ["V", "6c", 0, 0, 0.2836], ["Al", "6c", 0, 0, 0.0962], ["C", "3b", 0, 0, 0.5], ["C", "6c", 0, 0, 0.3599]], "relaxed_in": "r²SCAN", "starting_structure": "a calculated one, made by putting other elements into a structure from the Materials Project or the Crystallography Open Database and relaxing it with the learned potential PET-OMat"}, "ground_state": {"method": "r²SCAN", "program": "our DFT code", "energy_above_hull_meV_per_atom": 3, "magnetic_order": "none"}, "run_times": {"this_property": ["Our DFT code, r²SCAN single point with Bader charges (10 atoms, 968 k-points): 23 s on 4 vCPUs (AMD EPYC)."]}}